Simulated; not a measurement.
{"formula": "CaGa6Te10", "space_group": "C2", "property": "spin–orbit splittings at the band edges", "method": {"name": "r²SCAN with spin–orbit coupling", "program": "dft", "known_error": "In our tests on 11 semiconductors with no atom heavier than tellurium, r²SCAN's split-off energies were typically 5% under the measured ones (in Carrier and Wei, arXiv:cond-mat/0403409), while its gaps are usually too narrow, and its spin splittings have had only one test against measurement (Sakano et al., arXiv:1205.3005)."}, "notes": ["The bands, and so the gap, were made self-consistent with spin–orbit coupling, with no atom moved.", "Coordinates of k are in the reciprocal axes of the conventional cell.", "The remaining notes are on the crystal's structure and ground state.", "The gap in r²SCAN+rVV10 is typically 20 to 30% too narrow, by our tests.", "With spin–orbit coupling a gap in r²SCAN+rVV10 is usually too narrow, so it needn't be nearer the real one than the gap without."], "caution": "Some of these results are doubtful; see the notes after them.", "values": {"r²SCAN_gap_without_the_coupling_eV": 1.27, "r²SCAN_gap_with_the_coupling_eV": 1.06, "valence_top_at": "Γ", "conduction_bottom_at": "near k = (0.02, 0.56, −0.27)", "valence_spin_splitting_meV": 0, "valence_spin_splitting_coefficient_α_eV_Å": 0.24, "conduction_spin_splitting_meV": 74}, "structure": {"cell": {"a": 14.601, "b": 14.486, "c": 10.246, "beta": 89.99}, "sites": [["Ca", "4c", 0.1312, -0.0006, 0.2476], ["Ga", "4c", 0.041, 0.3378, 0.1643], ["Ga", "4c", 0.0473, 0.8258, 0.669], ["Ga", "4c", 0.1454, 0.1445, 0.9263], ["Ga", "4c", 0.2061, 0.7612, 0.3766], ["Ga", "4c", 0.2177, 0.4749, 0.3387], ["Ga", "4c", 0.2458, 0.712, 0.7521], ["Te", "2a", 0, 0.0457, 0], ["Te", "2b", 0, 0.9542, 0.5], ["Te", "4c", 0.0576, 0.505, 0.2427], ["Te", "4c", 0.0873, 0.212, 0.3356], ["Te", "4c", 0.0915, 0.7867, 0.182], ["Te", "4c", 0.1207, 0.6746, 0.5684], ["Te", "4c", 0.1282, 0.324, 0.9322], ["Te", "4c", 0.1739, 0.1248, 0.6714], ["Te", "4c", 0.1821, 0.876, 0.8268], ["Te", "4c", 0.2051, 0.4156, 0.5816], ["Te", "4c", 0.2149, 0.5902, 0.9338]], "relaxed_in": "r²SCAN+rVV10", "starting_structure": "a calculated one from the Materials Project"}, "ground_state": {"method": "r²SCAN+rVV10", "program": "dft", "energy_above_hull_meV_per_atom": 0, "magnetic_order": "none"}, "notes_on_the_results": {"notes": ["Without the coupling, the valence edge at Γ has three levels within 267 meV. With it, the second pair of levels there lies 173 meV lower than the first, and the third 460 meV lower. The closest fit to one threefold level has a split-off energy of 326 meV. That doesn't count as a value, since without the coupling another level lies only 78 meV beyond them, and may be among those pairs.", "Without the coupling, the conduction edge isn't a threefold level that lies clear of the other bands, so it gets no split-off energy.", "Spins at the valence edge: the band's two branches lie within 1 meV of each other. Near Γ they part by 2αk, with a linear coefficient α of 0.24 eV Å along [0 0 1] and next to nothing across it. The spins keep mostly to one axis, roughly along [3 0 2]. Their component along it makes up 97% of their squared length, with each direction of k weighted by its splitting squared. Rashba's pattern makes up 49% of the spins' squared length, with the same weights.", "Spins at the conduction edge: the band's two branches lie 74 meV apart. The edge is a valley away from the k-points at which time reversal makes them meet, so it has no linear coefficient. Of such points the band comes nearest to the edge at the zone-boundary point k = (0.5, 0.5, 0), 116 meV higher, near which its branches part by 2αk, with α of 0.35 eV Å roughly along [2 3 0], 0.20 roughly along [3 −2 2], and next to nothing at right angles to both.", "The remaining notes are on the crystal's structure and ground state.", "The ground state's band edges weren't searched for again with spin–orbit coupling, so its gap with that may be too wide."]}, "run_times": {"this_property": ["r²SCAN single point (34 atoms, 12 k-points): 86 s on 4 vCPUs (Intel Xeon).", "r²SCAN single point (34 atoms, 36 k-points): 66 s on 16 vCPUs (Intel Xeon).", "r²SCAN single point with band energies, 3 runs (34 atoms, 12 k-points): from 39 s (bands at 30 k-points) to 62 s (bands at 15 k-points) on 16 vCPUs, summing to 2.4 min.", "r²SCAN+SOC single point with band energies (34 atoms, 12 k-points, with a search for the band edges over many further k-points): 7.2 min on 16 vCPUs (AMD EPYC).", "Together these used 2.9 vCPU-hours."]}}